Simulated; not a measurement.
{"formula": "NdVO4", "space_group": "I4_1/amd", "property": "relaxed structure and ground state", "method": {"name": "PBEsol", "program": "VASP 6.6.1", "in_general": "The crystal is relaxed with density functional theory in VASP, a plane-wave PAW code, using PBEsol, a GGA functional, with spin. DFT starts from a learned potential's guess (PET-MAD or PET-OMat) where that lies near the starting structure, and from the starting structure too where the guess goes far. A few collinear magnetic orders are tried wherever a moment survives, and the relaxation keeps the starting symmetry unless such an order lowers it. All this is at 0 K, for perfectly ordered crystals, without zero-point energy, spin–orbit coupling, a Hubbard U or long-range dispersion forces. VASP gives the energies, forces and stresses, and our own optimiser moves the atoms and the cell, with the stress corrected for the finite cutoff.", "caveats": ["Holding 4f in the core can leave false steps in formation energy against La and Lu, which keep it in the valence. We haven't measured them in PBEsol. A frozen 4f shell overstates the lanthanides' contraction. In our r²SCAN tests against measured cells, insulators' volumes were typically 2% too large with Pr or Nd and 1 to 2% too small with Dy to Tm, against 0.5% too large with Y, La or Lu.", "Our PAW files hold the 4f electrons of Nd in the core, as those of a trivalent ion, so its 4f moments and levels are left out unless a method treats that shell by name."]}, "notes": ["Nd is calculated as trivalent, with its 4f electrons held in the core, so their moment and levels are left out.", "Holding 4f in the core can leave false steps in formation energy against La and Lu, which keep it in the valence. We haven't measured them in PBEsol. A frozen 4f shell overstates the lanthanides' contraction. In our r²SCAN tests against measured cells, insulators' volumes were typically 2% too large with Pr or Nd and 1 to 2% too small with Dy to Tm, against 0.5% too large with Y, La or Lu."], "structure": {"origin_choice": 2, "cell": {"a": 7.333, "c": 6.387}, "sites": [["Nd", "4a", 0, 0.75, 0.125], ["V", "4b", 0, 0.25, 0.375], ["O", "16h", 0, 0.0701, 0.2046]], "relaxed_in": "PBEsol", "starting_structure": "a measured one from the Crystallography Open Database", "before_relaxation": {"space_group": "I4_1/amd", "origin_choice": 2, "cell": {"a": 7.33, "c": 6.43}, "sites": [["Nd", "4a", 0, 0.75, 0.125], ["V", "4b", 0, 0.25, 0.375], ["O", "16h", 0, 0.06, 0.225]]}}, "values": {"volume_Å3_per_atom": 14.31, "density_g_per_cm3": 5.01, "formation_energy_eV_per_atom": -3.056, "band_gap_eV": 2.96, "least_direct_gap_eV": 2.96, "magnetic_order_without_4f_moments": "none"}, "measured": ["Measured at an unlisted temperature: a = 7.330 Å and c = 6.430 Å (Milligan and Vernon, Journal of Physical Chemistry 56, 145, 1952; COD 1527827). The relaxed volume is 0.6% smaller. In the measured cell, the relaxed fractional coordinates put every atom within 0.16 Å of its measured place."], "notes_on_the_results": {"notes": ["Relaxed NdVO₄: space group I4_1/amd, 12 atoms in the primitive cell, 14.31 Å³ per atom, 5.01 g/cm³", "Neighbours: Nd has 8 O (4 at 2.40 and 4 at 2.48 Å) [distorted NdO₈ triangular dodecahedron]. V has 4 O at 1.71 Å [VO₄ tetrahedron, angles 101 to 114°]. O has 1 V at 1.71 Å and 2 Nd at 2.40 and 2.48 Å. The shortest Nd–V distance is 3.19 Å, Nd–Nd 4.00 Å and V–V 4.00 Å.", "DFT ends in this structure both from the starting structure and from a learned potential's guess.", "Formation energy: −3.056 eV per atom, from double hcp Nd (space group P6_3/mmc), bcc V (space group Im-3m) and O₂ molecules.", "Magnetism: no moments survive from a start with parallel spins. Nd's 4f moment is left out, since its 4f electrons are held in the core.", "Band gap (PBEsol): 2.96 eV, direct, at Γ."]}, "run_times": {"this_calculation": ["The learned potential PET-OMat, first guess at the structure, which DFT may not use (12 atoms): 9 s on 4 vCPUs (AMD EPYC).", "VASP, PBEsol single point, 3 runs (12 atoms): from 37 s (3×3×3 k-mesh, spin-polarised, light settings) to 50 s (5×5×5 k-mesh) on 16 vCPUs, summing to 2.1 min.", "The learned potential PET-OMat, finite-difference Hessian to precondition DFT's relaxation, 2 runs (12 atoms): 8 s each on 4 vCPUs (Intel Xeon).", "VASP, PBEsol relaxation, 2 runs (12 atoms, 3×3×3 k-mesh): 64 s (4 steps) and 93 s (5 steps) on 16 vCPUs (AMD EPYC).", "VASP, PBEsol single point with band energies (12 atoms, 45 k-points, bands at 69 k-points): 72 s on 16 vCPUs (Intel Xeon).", "Together these used 96 vCPU-minutes."]}}